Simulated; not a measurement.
{"formula": "TiVRu", "space_group": "P3m1", "property": "Bader charges", "method": {"name": "r²SCAN, with Bader's analysis of the density", "program": "our DFT code", "known_error": "In our tests on over 100 crystals, our DFT code's and VASP's mean charges of an element differed by 0.01 e in the median, and by about 0.3 e at most, in perchlorates, where our DFT code's match a calculation with all the electrons."}, "notes": ["Sites are numbered by element in the order of the structure's list, and are given only where an element's atoms differ by 0.05 e or more.", "A Bader charge is not an oxidation state: in a salt it's usually smaller, and in an alloy it also counts how the atoms share the space.", "Our own script averages the atoms' charges, and gives any maximum of the density on a bond between two like atoms of a non-metal or metalloid to those atoms.", "Electrons between the atoms, as in an electride, count as an atom's unless the density has a maximum there.", "The remaining notes are on the crystal's structure and ground state.", "r²SCAN can give a metal moments that are too large, or that the real one lacks, and can choose the wrong order."], "structure": {"cell": {"a": 4.298, "c": 5.329}, "sites": [["Ti", "1a", 0, 0, 0], ["Ti", "1b", "1/3", "2/3", 0.3345], ["V", "1a", 0, 0, 0.51], ["V", "1c", "2/3", "1/3", 0.6725], ["Ru", "1b", "1/3", "2/3", 0.8283], ["Ru", "1c", "2/3", "1/3", 0.1726]], "relaxed_in": "r²SCAN", "starting_structure": "a calculated one from the Alexandria database"}, "values": {"mean_charges_e": {"Ti": 1.28, "V": 0.53, "Ru": -1.81}, "charges_of_unlike_sites_e": {"V1": 0.31, "V2": 0.76, "Ru1": -1.75, "Ru2": -1.86}, "mean_basin_volumes_Å3": {"Ti": 9.7, "V": 11.9, "Ru": 21.1}}, "ground_state": {"method": "r²SCAN", "program": "our DFT code", "energy_above_hull_meV_per_atom": 64, "magnetic_order": "antiferromagnetic"}, "run_times": {"this_property": ["Our DFT code, r²SCAN single point with Bader charges (12 atoms, 576 k-points, spin-polarised): 53 s on 16 vCPUs (Intel Xeon)."]}}